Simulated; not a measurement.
{"formula": "Ba2Pd7", "space_group": "R-3m", "property": "plasma frequency and Fermi velocity", "method": {"name": "r²SCAN", "program": "The DFT code and BoltzTraP2 26.3.1", "known_error": "In our tests on 28 metals, its plasma frequencies missed the measured ones by 13% in the median and were mostly too high, most of all in the magnets Fe and FeSn, at 1.7 and 2.6 times the measured."}, "notes": ["BoltzTraP2 interpolated the bands from 10416 irreducible k-points. The sums over the Fermi surface are at 300 K, without spin–orbit coupling. The plasma frequency is Drude's, unscreened. All electrons are taken to have one mean free path λ, which isn't calculated. Correlations that make electrons heavier are left out."], "values": {"plasma_frequency_eV": 2.53, "rms_fermi_velocity_1e5_m_per_s": 2.67, "resistivity_times_mean_free_path_1e-16_ohm_m2": 25.7, "lowest_plasma_frequency_eV": 2.21, "highest_plasma_frequency_eV": 2.67, "resistivity_times_mean_free_path_along_best_axis_1e-16_ohm_m2": 23.5, "resistivity_times_mean_free_path_along_worst_axis_1e-16_ohm_m2": 31.7}, "structure": {"cell": {"a": 5.591, "c": 39.998}, "sites": [["Ba", "6c", 0, 0, 0.3527], ["Ba", "6c", 0, 0, 0.449], ["Pd", "3a", 0, 0, 0], ["Pd", "6c", 0, 0, 0.1127], ["Pd", "6c", 0, 0, 0.2211], ["Pd", "9d", 0.5, 0, 0.5], ["Pd", "18h", 0.1661, 0.8339, 0.7242]], "relaxed_in": "r²SCAN", "starting_structure": "a calculated one from the Alexandria database"}, "ground_state": {"method": "r²SCAN", "program": "dft", "energy_above_hull_meV_per_atom": 0, "magnetic_order": "none"}, "notes_on_the_results": {"notes": ["The plasma frequency is 2.67 eV in the ab plane and 2.21 along c, with a root mean square of 2.53. On their own k-mesh, these sums have 0.69 states per eV and atom at the Fermi level.", "The resistivity times λ is 23.5 × 10⁻¹⁶ Ω m² in the ab plane and 31.7 along c, with a harmonic mean of 25.7."]}, "run_times": {"this_property": ["r²SCAN single point with band energies, 39 runs (18 atoms, 144 k-points): from 17 s (bands at 42 k-points) to 3.5 min (bands at 516 k-points) on 16 vCPUs, summing to 36 min.", "BoltzTraP2, band interpolation and Boltzmann transport, 5 runs (18 atoms, 12 bands): from 3 s (42 irreducible k-points) to 14 s (1,456 irreducible k-points) on 4 vCPUs (AMD EPYC), summing to 27 s.", "BoltzTraP2, band interpolation and Boltzmann transport, 2 runs (18 atoms, 12 bands): 54 s (3,614 irreducible k-points) and 8.0 min (10,416 irreducible k-points) on 32 vCPUs.", "Together these used 14 vCPU-hours."]}}